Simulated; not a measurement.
{"formula": "BaCoGa4", "space_group": "Pmma", "property": "Bader charges", "method": {"name": "r²SCAN, with Bader's analysis of the density", "program": "our DFT code", "known_error": "In our tests on over 100 crystals, our DFT code's and VASP's mean charges of an element differed by 0.01 e in the median, and by about 0.3 e at most, in perchlorates, where our DFT code's match a calculation with all the electrons."}, "notes": ["Sites are numbered by element in the order of the structure's list, and are given only where an element's atoms differ by 0.05 e or more.", "A Bader charge is not an oxidation state: in a salt it's usually smaller, and in an alloy it also counts how the atoms share the space.", "Our own script averages the atoms' charges, and gives any maximum of the density on a bond between two like atoms of a non-metal or metalloid to those atoms.", "Electrons between the atoms, as in an electride, count as an atom's unless the density has a maximum there.", "The remaining notes are on the crystal's structure and ground state.", "r²SCAN puts the magnetic metals Cr, Fe and Co too low in energy beside many of their compounds, so one that has been made can seem unstable, most of all where that element is among its competing phases."], "caution": "The crystal's structure or ground state is in some doubt; see the notes after the results.", "structure": {"cell": {"a": 7.735, "b": 4.011, "c": 7.774}, "sites": [["Ba", "2e", 0.25, 0, 0.4026], ["Co", "2e", 0.25, 0, 0.8435], ["Ga", "2a", 0, 0, 0], ["Ga", "2f", 0.25, 0.5, 0.059], ["Ga", "4j", 0.0765, 0.5, 0.7486]], "relaxed_in": "r²SCAN", "starting_structure": "a calculated one from the Alexandria database"}, "values": {"mean_charges_e": {"Ba": 1.19, "Co": -0.61, "Ga": -0.15}, "charges_of_unlike_sites_e": {"Ga1": 0.1, "Ga2": -0.14, "Ga3": -0.27}, "mean_basin_volumes_Å3": {"Ba": 27.3, "Co": 15.0, "Ga": 19.6}}, "ground_state": {"method": "r²SCAN", "program": "our DFT code", "energy_above_hull_meV_per_atom": 81, "magnetic_order": "antiferromagnetic", "kind_of_order_is_decided_in_this_method": false}, "notes_on_the_results": {"notes": ["The remaining notes are on the crystal's structure and ground state.", "The magnetic order is undecided, since the lowest states are too close to rank with confidence. Only some starts reach its moments, and DFT often gives such a metal moments that the real one lacks, so this one's may not be real."]}, "run_times": {"this_property": ["Our DFT code, r²SCAN single point with Bader charges (24 atoms, 200 k-points, spin-polarised): 3.4 min on 16 vCPUs (AMD EPYC)."]}}